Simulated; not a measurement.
{"material": "amorphous SiO₂/largely crystalline HfO₂ with an oxide layer of 50% Ce and 50% Y", "family": "dipole layers between amorphous silica and largely crystalline hafnia", "design": {"dopant": "Y", "codopant": "Ce", "share": 50}, "added_cations_1e14_per_cm2": {"Ce": 3.63, "Y": 3.63}, "method": "Learned potentials made this structure. NEP89 quenched the two films, and PET-MAD relaxed them, and then, with every mass set to 25 u, melted the middle of the stack at 5000 K, held it at 3200 K for 4.5 ps, cooled it to 1400 K in 9 ps and then to 100 K, and relaxed it. r²SCAN at 500 eV (PAW, Γ point, dipole correction) then relaxed it for up to 12 steps, towards 0.12 eV/Å. Atoms tagged 0 stayed where the potentials put them, and those tagged 2 moved as one body. The undoped stacks' and crystalline oxides' values were calculated beforehand in the DFT code, with the same PAW files. A threshold shift is the vacuum step of a blank, which is the same stack with a layer of HfO₂, less this stack's.", "check_against_measurements": "This method missed its check: for six elements, differences between mean shifts were 0.32 V off, where 0.25 was allowed and predicting no change gives 0.44. That supports a large change's direction, and not its size. The other quantities are unchecked. No measured shift was compared for Ce. Measured with Y alone, in other stacks: −0.14 V for 0.1 nm of its oxide, and −0.22 V for 0.7 nm (Zheng et al., IEEE Transactions on Electron Devices, 2022).", "limits": "There is no silicon channel, gate metal or fixed charge, and the layer was put at the interface by hand. The potentials have no explicit long-range electrostatics. PET-MAD's energies favour large dipoles more than r²SCAN's do, so it probably exaggerates differences between layers. The slab's free faces can set its gap. The melt's height is fixed by an assumed volume for each oxide, which the added thickness mostly repeats.", "note": "This is one small glass. Its step scatters from glass to glass by 0.6 to 1.2 V, depending on the layer, so only the mean of many is a prediction. A state's shares are as the DFT code divides it among the atoms, and another division would give other shares.", "zero_of_the_shifts": "The blank only adds HfO₂ to HfO₂, which should shift nothing, yet its vacuum step lies 0.26 ± 0.05 V from that of the stack with no layer, for an unknown cause. So the zero of these shifts is unsure by about that much, and those from the blank were mostly more negative than the measured ones.", "threshold_shift_of_all_cells_V": {"mean": -0.413, "standard_error": 0.062, "cells": 125, "mean_from_the_stack_with_no_layer": -0.145}, "r2SCAN": {"vacuum_step_hafnia_less_silica_eV": -0.201, "slab_gap_eV": 0.86, "highest_filled_state_shares": {"O": 0.95, "Si": 0.0, "Hf": 0.05, "Ce": 0.0, "Y": 0.0}, "lowest_empty_state_shares": {"O": 0.03, "Si": 0.0, "Hf": 0.0, "Ce": 0.96, "Y": 0.0}, "threshold_shift_V": -1.344, "largest_force_left_eV_per_angstrom": 0.113, "dopants": {"Ce": {"effective_coordination_number": 4.54, "oxygen_bond_angstrom": 2.199, "share_of_its_oxygens_on_Si": 0.5, "share_of_its_oxygens_on_Hf": 0.45}, "Y": {"effective_coordination_number": 5.49, "oxygen_bond_angstrom": 2.272, "share_of_its_oxygens_on_Si": 0.47, "share_of_its_oxygens_on_Hf": 0.37}}, "Si_O_Si_bridges": 40, "oxygens_on_one_Si": 16, "O_O_bonds": 0}, "structure_from_the_learned_potentials": {"cell_angstrom": [10.5, 10.5, 30.0], "elements": "O Si Si Si O O O Si O O O O O O O Si O O Si Si O O Si O O Si O O Si O Si O Si O Si O O O Si O O O O O Si Si O O O Si O O O O Si O O Si O O O O O Si O Si O Si Si Si O O O O O Hf O Hf O O Hf Hf Hf Hf Hf O O O Hf O O O O Hf O Hf O O O O O O O O O O O O O Hf O Hf Hf O Hf Hf O O O O Hf Hf O O O Hf O O Hf O Hf Hf Hf O O O Hf O O O O Hf O O Ce Ce O O O Y O O O O O Ce Y O O Y Ce O O O O Y", "tags": "1110101001101010110001001000111010000111111011110110101010000101001110101111211111112121212222212212122212221221222111112111222111222211221221211111111111111111111111", "positions_angstrom": [[0.17, 5.759, 13.548], [6.579, 3.279, 12.674], [5.009, 6.557, 15.261], [6.634, 8.382, 7.68], [8.046, 6.928, 13.246], [3.826, 2.789, 8.995], [1.296, 9.782, 16.792], [9.465, 2.589, 8.448], [0.504, 2.255, 7.984], [9.226, 9.072, 10.453], [1.639, 1.261, 14.271], [0.215, 10.23, 7.942], [6.886, 9.141, 11.773], [9.564, 5.928, 6.261], [5.946, 3.563, 11.21], [0.152, 10.073, 6.306], [0.062, 2.307, 12.397], [9.809, 3.828, 16.412], [8.408, 1.641, 6.012], [4.251, 2.934, 7.456], [5.741, 6.997, 7.682], [4.308, 0.714, 10.669], [5.97, 5.375, 7.603], [7.142, 5.053, 6.54], [8.015, 7.081, 10.111], [5.689, 0.572, 6.274], [8.088, 7.968, 7.137], [10.138, 7.206, 8.571], [0.087, 1.313, 13.723], [3.834, 7.635, 15.547], [5.597, 4.933, 10.449], [8.391, 1.663, 7.646], [2.923, 4.476, 11.582], [6.766, 9.087, 9.123], [2.854, 0.858, 6.319], [1.548, 0.157, 5.647], [4.211, 0.313, 5.604], [1.723, 1.194, 10.06], [9.578, 7.508, 10.024], [10.066, 10.373, 13.305], [3.972, 5.127, 10.499], [0.767, 4.389, 18.398], [1.414, 4.895, 11.182], [4.683, 4.481, 7.156], [0.114, 5.429, 11.978], [8.739, 2.624, 16.006], [5.435, 6.894, 13.716], [9.289, 2.318, 10.028], [3.076, 2.492, 6.394], [6.639, 6.273, 12.844], [4.281, 10.287, 13.77], [6.43, 4.784, 9.039], [10.428, 6.928, 11.265], [9.149, 4.119, 8.052], [7.583, 8.657, 10.44], [2.651, 0.53, 7.929], [7.435, 3.609, 15.838], [9.586, 7.378, 7.038], [9.504, 0.503, 5.613], [8.792, 3.213, 5.613], [6.974, 1.133, 5.423], [3.073, 2.854, 11.501], [6.045, 9.573, 6.768], [3.251, 1.842, 10.233], [5.433, 1.809, 7.31], [8.686, 4.574, 6.558], [7.914, 2.406, 12.31], [0.854, 3.643, 16.949], [9.305, 2.845, 11.56], [1.196, 0.878, 8.563], [6.118, 6.182, 11.331], [10.424, 8.464, 6.141], [4.444, 2.333, 16.066], [1.36, 10.277, 20.27], [5.549, 2.319, 13.434], [8.356, 6.546, 19.185], [10.353, 1.176, 22.762], [3.443, 3.888, 20.39], [5.131, 7.822, 20.994], [6.671, 5.277, 18.801], [5.036, 1.255, 19.291], [0.093, 3.609, 20.35], [10.233, 9.075, 20.445], [6.763, 9.24, 20.477], [6.853, 4.956, 24.15], [3.3, 0.262, 18.795], [5.104, 8.908, 24.515], [6.757, 2.613, 18.85], [5.104, 7.54, 23.045], [1.431, 2.148, 17.048], [3.349, 3.705, 22.565], [6.853, 6.423, 22.756], [10.356, 3.705, 22.568], [10.352, 4.954, 24.153], [3.351, 1.176, 22.759], [8.443, 1.197, 19.083], [5.1, 3.658, 24.515], [1.606, 8.904, 24.516], [8.518, 7.734, 20.906], [10.352, 6.424, 22.76], [5.141, 2.504, 20.943], [1.605, 3.657, 24.527], [1.602, 0.847, 24.577], [8.603, 0.85, 24.576], [9.464, 1.991, 14.704], [8.599, 6.102, 24.574], [6.86, 3.703, 22.567], [5.104, 0.848, 24.569], [3.684, 5.367, 18.652], [5.103, 2.289, 23.044], [6.86, 8.952, 22.562], [10.304, 8.386, 17.02], [1.602, 7.539, 23.042], [1.602, 6.101, 24.574], [8.604, 7.541, 23.042], [1.271, 0.642, 18.341], [8.562, 10.277, 20.642], [1.598, 7.858, 20.896], [1.222, 7.009, 16.808], [1.776, 2.582, 20.902], [10.353, 10.201, 24.148], [3.192, 9.3, 20.43], [8.815, 4.911, 20.226], [6.76, 7.828, 18.989], [3.355, 6.425, 22.76], [6.855, 10.204, 24.146], [10.355, 8.953, 22.561], [10.236, 7.569, 19.013], [6.907, 3.88, 20.432], [8.509, 2.504, 20.852], [1.602, 2.292, 23.051], [8.605, 2.293, 23.049], [3.352, 10.2, 24.146], [8.608, 3.659, 24.526], [6.677, 0.072, 18.892], [1.696, 5.07, 20.583], [3.352, 4.953, 24.151], [6.856, 1.175, 22.757], [4.975, 10.32, 20.756], [5.105, 6.101, 24.577], [8.606, 8.907, 24.518], [5.118, 6.609, 19.416], [3.352, 8.952, 22.56], [4.321, 5.074, 15.48], [8.43, 5.85, 15.391], [5.508, 0.271, 12.36], [10.358, 1.994, 19.158], [1.772, 4.288, 15.787], [6.372, 6.365, 16.132], [9.95, 8.311, 13.247], [3.096, 4.815, 13.149], [1.502, 8.193, 13.979], [9.367, 4.479, 11.55], [4.044, 2.925, 18.706], [3.521, 7.936, 18.99], [1.796, 6.446, 18.93], [2.645, 9.571, 15.031], [8.933, 6.487, 17.267], [9.904, 9.998, 18.474], [5.534, 3.972, 17.128], [3.322, 2.893, 14.612], [5.13, 5.077, 20.788], [6.874, 4.71, 13.385], [8.536, 1.487, 17.088], [9.346, 8.039, 15.331], [2.108, 6.221, 14.802]]}, "structure_after_r2SCAN": {"cell_angstrom": [10.5, 10.5, 30.0], "elements": "O Si Si Si O O O Si O O O O O O O Si O O Si Si O O Si O O Si O O Si O Si O Si O Si O O O Si O O O O O Si Si O O O Si O O O O Si O O Si O O O O O Si O Si O Si Si Si O O O O O Hf O Hf O O Hf Hf Hf Hf Hf O O O Hf O O O O Hf O Hf O O O O O O O O O O O O O Hf O Hf Hf O Hf Hf O O O O Hf Hf O O O Hf O O Hf O Hf Hf Hf O O O Hf O O O O Hf O O Ce Ce O O O Y O O O O O Ce Y O O Y Ce O O O O Y", "tags": "1110101001101010110001001000111010000111111011110110101010000101001110101111211111112121212222212212122212221221222111112111222111222211221221211111111111111111111111", "positions_angstrom": [[0.385, 5.688, 13.58], [6.784, 3.177, 12.699], [5.291, 6.412, 15.396], [6.634, 8.382, 7.68], [8.256, 6.839, 13.352], [3.826, 2.789, 8.995], [1.696, 9.546, 16.904], [9.465, 2.589, 8.448], [0.504, 2.255, 7.984], [9.258, 9.032, 10.47], [1.804, 1.191, 14.337], [0.215, 10.23, 7.942], [6.876, 9.121, 11.748], [9.564, 5.928, 6.261], [6.166, 3.475, 11.222], [0.152, 10.073, 6.306], [0.204, 2.09, 12.388], [10.149, 3.617, 16.565], [8.408, 1.641, 6.012], [4.251, 2.934, 7.456], [5.741, 6.997, 7.682], [4.329, 0.63, 10.565], [5.97, 5.375, 7.603], [7.142, 5.053, 6.54], [8.032, 7.064, 10.093], [5.689, 0.572, 6.274], [8.088, 7.968, 7.137], [10.138, 7.206, 8.571], [0.26, 1.189, 13.786], [4.125, 7.517, 15.643], [5.752, 4.868, 10.525], [8.391, 1.663, 7.646], [3.091, 4.366, 11.689], [6.766, 9.087, 9.123], [2.854, 0.858, 6.319], [1.548, 0.157, 5.647], [4.211, 0.313, 5.604], [1.733, 1.185, 10.056], [9.605, 7.463, 10.05], [10.264, 10.212, 13.468], [4.139, 5.05, 10.636], [1.187, 4.144, 18.513], [1.612, 4.864, 11.261], [4.683, 4.481, 7.156], [0.272, 5.352, 12.014], [9.035, 2.469, 16.14], [5.65, 6.702, 13.823], [9.352, 2.278, 10.027], [3.076, 2.492, 6.394], [6.876, 6.138, 12.952], [4.356, 10.434, 13.798], [6.43, 4.784, 9.039], [10.47, 6.826, 11.264], [9.149, 4.119, 8.052], [7.611, 8.641, 10.428], [2.651, 0.53, 7.929], [7.743, 3.481, 16.018], [9.586, 7.378, 7.038], [9.504, 0.503, 5.613], [8.792, 3.213, 5.613], [6.974, 1.133, 5.423], [3.196, 2.746, 11.521], [6.045, 9.573, 6.768], [3.278, 1.793, 10.2], [5.433, 1.809, 7.31], [8.686, 4.574, 6.558], [8.082, 2.266, 12.338], [1.205, 3.405, 17.06], [9.467, 2.712, 11.588], [1.196, 0.878, 8.563], [6.327, 6.06, 11.446], [10.424, 8.464, 6.141], [4.754, 2.161, 16.133], [1.804, 10.0, 20.378], [5.706, 2.255, 13.436], [8.826, 6.265, 19.343], [10.825, 0.887, 22.898], [3.895, 3.612, 20.548], [5.601, 7.549, 21.131], [7.138, 5.01, 18.94], [5.496, 0.963, 19.439], [0.557, 3.336, 20.484], [10.69, 8.805, 20.589], [7.229, 8.968, 20.624], [7.325, 4.666, 24.287], [3.745, -0.007, 18.922], [5.576, 8.618, 24.651], [7.17, 2.343, 18.982], [5.577, 7.25, 23.181], [1.822, 1.917, 17.139], [3.821, 3.416, 22.701], [7.325, 6.134, 22.892], [10.828, 3.415, 22.704], [10.825, 4.664, 24.29], [3.823, 0.886, 22.896], [8.886, 0.939, 19.206], [5.572, 3.369, 24.652], [2.078, 8.615, 24.653], [8.997, 7.449, 21.039], [10.824, 6.134, 22.896], [5.604, 2.223, 21.078], [2.077, 3.368, 24.664], [2.074, 0.557, 24.713], [9.075, 0.561, 24.712], [9.648, 1.933, 14.734], [9.071, 5.813, 24.71], [7.332, 3.413, 22.704], [5.576, 0.559, 24.705], [4.184, 5.095, 18.731], [5.576, 2.0, 23.18], [7.332, 8.663, 22.698], [10.684, 8.149, 17.164], [2.074, 7.249, 23.178], [2.074, 5.811, 24.711], [9.076, 7.252, 23.179], [1.721, 0.4, 18.465], [9.028, 10.009, 20.771], [2.066, 7.581, 21.01], [1.589, 6.781, 16.896], [2.245, 2.3, 21.021], [10.825, 9.912, 24.284], [3.641, 9.025, 20.571], [9.297, 4.627, 20.355], [7.236, 7.555, 19.141], [3.827, 6.135, 22.896], [7.327, 9.915, 24.283], [10.827, 8.664, 22.697], [10.703, 7.308, 19.129], [7.362, 3.592, 20.564], [8.954, 2.222, 20.968], [2.074, 2.002, 23.187], [9.077, 2.004, 23.185], [3.824, 9.911, 24.283], [9.08, 3.369, 24.662], [7.14, -0.206, 19.035], [2.171, 4.796, 20.682], [3.824, 4.664, 24.288], [7.329, 0.886, 22.893], [5.431, 10.039, 20.89], [5.577, 5.811, 24.714], [9.078, 8.618, 24.654], [5.593, 6.343, 19.561], [3.824, 8.663, 22.696], [4.604, 4.948, 15.64], [8.704, 5.692, 15.536], [5.529, 0.279, 12.283], [10.81, 1.73, 19.283], [2.067, 4.081, 15.863], [6.693, 6.298, 16.221], [10.224, 8.145, 13.387], [3.3, 4.618, 13.263], [1.808, 8.027, 14.039], [9.566, 4.343, 11.62], [4.466, 2.636, 18.857], [3.99, 7.665, 19.129], [2.266, 6.191, 19.026], [2.932, 9.394, 15.108], [9.3, 6.307, 17.39], [10.332, 9.754, 18.59], [5.762, 3.752, 17.328], [3.552, 2.672, 14.718], [5.584, 4.805, 20.915], [7.15, 4.567, 13.446], [8.928, 1.291, 17.193], [9.702, 7.799, 15.457], [2.396, 6.051, 14.897]]}, "run_times": ["melt and quench of 2 cells with the learned potential PET-MAD, 64 runs (166 atoms): 2,122 to 6,489 s each on 4 vCPUs (AMD EPYC, Intel Xeon).", "r²SCAN relaxation, 128 runs (166 atoms): 437 to 18,633 s each on 16 vCPUs (AMD EPYC, Intel Xeon).", "HSE06 single point, 4 runs (166 atoms): 492 to 839 s each on 16 vCPUs (AMD EPYC)."]}